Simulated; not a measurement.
{"material": "amorphous Al₅₂Ti₃₉Ba₉ oxide", "family": "amorphous high-κ oxides", "design": {"base": "Al", "second": "Ti", "second_percent": 39, "third": "Ba", "third_percent": 9, "fourth": null, "fourth_percent": 0, "nitrogen": 0}, "nominal_atomic_percent": {"Al": 19.62, "Ba": 3.4, "O": 62.26, "Ti": 14.72}, "method": "One cell of this glass, which learned potentials quenched from the melt and DFT then relaxed. One cell's values scatter about the glass's. Springs kept the hot anions from pairing. So fast a quench leaves more disorder than a real glass has, and the composition may really crystallise or unmix. VASP then calculated the cells in r²SCAN+rVV10 at one k-point, without spin. A cell counts as relaxed if no force is over 0.15 eV/Å. A learned potential proposes how the ions follow a strain or a field, and directions in which it slides are pinned. That can leave one cell's modulus a fifth too high. The moduli are Voigt's averages, an upper bound. Neighbours are counted within 1.32 times the cation's usual distance to its three nearest anions, and their means are over the cations. The mean bond length averages each kind of bond's median. The formation energy is from the elements' crystals and molecules, whose runs had their own cutoff and k-meshes, with no correction. The electrons' responses are plain r²SCAN's. The spectrum is of independent electrons on a finer mesh, with the empty bands raised by HSE06's shift. Tauc's line is fitted where α is 30,000 to 200,000 per cm, and no gap is given where it ends well below the cells' lowest transitions. The index is at 633 nm, from ε∞ in a finite field, with that spectrum's dispersion.", "check_against_measurements": {"summary": "Against measurements on dense films and bulk glasses of oxides and oxynitrides, this method's mean error, and its root-mean-square error in a change, were: density 1% low and 5% (45 cases); Young's modulus 18% low and 21% (29 cases); index 1% high and 3% (34 cases); dielectric constant κ 3% low and 37% (76 cases); Tauc gap 13% low and 23% (31 cases, and 1 with no value). Over amorphous materials of all sorts, they were 1% high and 2% for 50 bond lengths, and 1% high and 13% for 53 coordination numbers. No formation energy or thermal conductivity was compared.", "properties": {"density": {"bar": "met", "least_change_taken_as_resolved": "12%"}, "Young's modulus": {"bar": "missed, with an error in a change of 21% (23% among films), against a bar of 11% and 64% for predicting no change", "least_change_taken_as_resolved": "26%"}, "refractive index": {"bar": "missed, with an error in a change of 4.1% among films, against a bar of 3.5% and 19% for predicting no change", "least_change_taken_as_resolved": "7%"}, "dielectric constant κ": {"bar": "missed, with an error in a change of 37% (45% among films), against a bar of 15% and 90% for predicting no change", "least_change_taken_as_resolved": "57%"}, "Tauc gap": {"bar": "missed, with an error in a change of 23%, against a bar of 9% and 39% for predicting no change", "least_change_taken_as_resolved": "26%"}, "mean bond length": {"bar": "missed, with an error in a change of 2.7% among films, against a bar of 2% and 22% for predicting no change", "least_change_taken_as_resolved": "4%"}, "mean coordination number": {"bar": "missed, with an error in a change of 13% (15% among films), against a bar of 10% and 69% for predicting no change", "least_change_taken_as_resolved": "17%"}}}, "atoms_in_the_cell": {"Al": 20, "Ba": 3, "O": 63, "Ti": 15}, "density_g_per_cm3": 3.73, "youngs_modulus_gpa": 118.948, "mean_coordination": 5.368, "mean_bond_length_angstrom": 2.028, "formation_energy_ev_per_atom": -3.285, "static_dielectric_constant": 15.133, "refractive_index": 1.969, "tauc_gap_ev": 4.245, "bulk_modulus_gpa": 109.985, "shear_modulus_gpa": 45.065, "electronic_dielectric_constant": 3.732, "hse06_gap_between_levels_at_gamma_ev": 3.996, "failures": [], "structure_from_the_learned_potential": {"cubic_cell_side_angstrom": 10.608, "positions_angstrom": {"Al": [[4.527, 6.112, 6.095], [3.629, 8.139, 4.291], [9.923, 9.028, 10.232], [8.063, 3.044, 2.12], [8.714, 3.94, 9.915], [10.043, 6.717, 8.796], [1.112, 7.209, 1.137], [7.578, 1.159, 8.533], [7.402, 6.071, 6.467], [1.73, 10.044, 2.913], [0.715, 3.965, 10.208], [4.97, 4.671, 8.485], [2.824, 2.188, 9.145], [9.84, 4.955, 6.324], [1.364, 2.511, 6.398], [2.028, 5.261, 7.86], [0.41, 4.54, 2.635], [6.077, 6.567, 3.428], [5.734, 9.109, 6.697], [4.997, 10.148, 9.604]], "Ba": [[9.228, 7.977, 3.689], [1.763, 9.316, 7.09], [5.02, 0.499, 3.671]], "O": [[1.32, 1.633, 7.95], [10.039, 2.733, 10.064], [8.419, 1.295, 4.874], [0.396, 2.014, 5.074], [5.387, 2.825, 5.199], [4.937, 7.989, 3.122], [2.587, 0.683, 1.967], [10.414, 5.884, 4.974], [5.777, 5.127, 2.256], [9.734, 9.417, 5.918], [8.679, 0.489, 9.944], [2.233, 7.128, 4.27], [2.855, 9.697, 4.198], [7.021, 3.26, 3.562], [4.337, 9.731, 0.663], [4.805, 5.562, 4.439], [9.247, 9.337, 1.218], [5.187, 7.114, 0.306], [0.151, 10.587, 3.357], [4.43, 7.895, 5.895], [6.782, 1.815, 6.931], [0.065, 7.464, 10.381], [6.764, 9.286, 10.461], [8.974, 6.037, 7.401], [6.853, 7.63, 7.161], [9.713, 3.394, 2.968], [3.686, 5.909, 8.592], [9.128, 8.377, 8.779], [0.988, 6.668, 7.891], [5.966, 1.004, 9.436], [6.906, 9.611, 5.339], [2.523, 6.367, 0.517], [3.424, 0.41, 9.183], [8.264, 4.181, 5.993], [7.092, 7.206, 1.973], [6.745, 9.956, 2.274], [0.78, 4.181, 6.739], [8.759, 1.361, 2.097], [4.709, 0.051, 6.485], [5.805, 5.275, 7.038], [1.72, 4.287, 3.792], [1.69, 1.571, 10.488], [7.329, 10.046, 7.833], [0.201, 6.215, 2.235], [3.034, 2.145, 6.064], [1.313, 3.791, 1.248], [0.564, 10.138, 9.649], [1.602, 8.91, 1.557], [2.611, 8.651, 9.628], [8.076, 4.405, 0.898], [2.958, 5.356, 6.324], [5.171, 8.803, 8.488], [7.246, 6.5, 4.746], [5.691, 4.58, 10.074], [4.378, 2.977, 8.246], [9.281, 1.171, 7.652], [6.591, 2.212, 1.221], [7.498, 2.935, 9.183], [10.052, 5.075, 9.604], [3.924, 2.597, 0.108], [2.03, 3.917, 9.078], [7.523, 6.592, 9.78], [3.96, 2.904, 2.757]], "Ti": [[5.209, 3.952, 3.526], [7.252, 8.277, 8.837], [8.341, 10.383, 6.202], [10.41, 1.193, 9.085], [1.619, 5.597, 4.944], [3.591, 7.168, 9.984], [2.36, 10.257, 0.048], [5.779, 8.655, 1.401], [5.856, 2.654, 10.322], [6.719, 5.874, 0.61], [7.341, 2.737, 5.447], [9.936, 1.528, 3.763], [2.703, 2.463, 1.43], [8.039, 0.019, 1.053], [4.685, 1.843, 6.685]]}}, "structure_relaxed_by_dft": {"cubic_cell_side_angstrom": 10.603, "positions_angstrom": {"Al": [[4.523, 6.109, 6.083], [3.625, 8.145, 4.288], [9.884, 9.08, 10.187], [8.046, 3.061, 2.128], [8.723, 3.941, 9.912], [10.026, 6.722, 8.816], [1.075, 7.222, 1.128], [7.592, 1.154, 8.531], [7.399, 6.045, 6.46], [1.73, 10.041, 2.901], [0.728, 3.965, 10.208], [4.961, 4.657, 8.475], [2.841, 2.181, 9.138], [9.834, 4.96, 6.361], [1.369, 2.51, 6.385], [2.028, 5.257, 7.866], [0.41, 4.547, 2.627], [6.066, 6.549, 3.42], [5.734, 9.107, 6.688], [5.02, 10.136, 9.627]], "Ba": [[9.198, 7.967, 3.687], [1.729, 9.253, 7.072], [5.019, 0.51, 3.636]], "O": [[1.352, 1.626, 7.939], [10.048, 2.731, 10.047], [8.398, 1.311, 4.851], [0.386, 2.017, 5.069], [5.394, 2.791, 5.169], [4.93, 7.974, 3.114], [2.597, 0.67, 1.951], [10.398, 5.936, 5.037], [5.752, 5.125, 2.232], [9.735, 9.423, 5.908], [8.734, 0.412, 9.922], [2.227, 7.14, 4.287], [2.858, 9.703, 4.186], [7.03, 3.326, 3.575], [4.343, 9.696, 0.675], [4.799, 5.55, 4.431], [9.255, 9.327, 1.221], [5.174, 7.092, 0.307], [0.146, 10.596, 3.316], [4.436, 7.893, 5.887], [6.778, 1.828, 6.94], [0.041, 7.508, 10.367], [6.763, 9.274, 10.46], [8.948, 6.018, 7.445], [6.844, 7.616, 7.145], [9.707, 3.4, 2.956], [3.684, 5.895, 8.604], [9.112, 8.376, 8.746], [0.98, 6.659, 7.907], [6.003, 0.989, 9.478], [6.91, 9.596, 5.324], [2.476, 6.341, 0.523], [3.452, 0.408, 9.209], [8.267, 4.191, 5.996], [7.083, 7.191, 1.969], [6.762, 9.934, 2.277], [0.777, 4.176, 6.749], [8.733, 1.372, 2.076], [4.716, 0.055, 6.459], [5.794, 5.263, 7.031], [1.696, 4.317, 3.806], [1.698, 1.568, 10.479], [7.337, 10.048, 7.811], [0.178, 6.22, 2.232], [3.045, 2.199, 6.051], [1.31, 3.777, 1.255], [0.596, 10.132, 9.629], [1.616, 8.906, 1.545], [2.635, 8.641, 9.612], [8.065, 4.4, 0.892], [2.953, 5.366, 6.33], [5.21, 8.814, 8.482], [7.234, 6.479, 4.738], [5.702, 4.572, 10.052], [4.389, 2.962, 8.252], [9.288, 1.199, 7.648], [6.533, 2.241, 1.277], [7.514, 2.909, 9.209], [10.059, 5.085, 9.637], [3.933, 2.593, 0.11], [2.039, 3.91, 9.078], [7.53, 6.592, 9.78], [3.935, 2.897, 2.76]], "Ti": [[5.191, 3.952, 3.516], [7.232, 8.251, 8.82], [8.328, 10.384, 6.182], [10.433, 1.195, 9.07], [1.597, 5.617, 4.971], [3.564, 7.138, 10.004], [2.361, 10.235, 0.04], [5.783, 8.637, 1.402], [5.854, 2.655, 10.335], [6.707, 5.862, 0.605], [7.339, 2.749, 5.44], [9.934, 1.543, 3.74], [2.698, 2.452, 1.427], [8.045, 10.6, 1.056], [4.688, 1.842, 6.667]]}}, "run_times": ["melt and quench on the learned potential PET-MAD-S 1.6 (with VASP's single points, to correct its pressure), 6 runs (101 to 103 atoms): 3,807 to 7,439 s each on 4 vCPUs (AMD EPYC, Intel Xeon).", "r²SCAN+rVV10 relaxation in VASP, 6 runs (101 to 103 atoms): 362 to 1,923 s each on 16 vCPUs (AMD EPYC, Intel Xeon).", "r²SCAN response to a field in VASP, 4 runs (101 to 103 atoms): 904 to 2,877 s each on 16 vCPUs (AMD EPYC, Intel Xeon).", "r²SCAN+rVV10 force constants in VASP, 4 runs (101 to 103 atoms): 826 to 1,827 s each on 16 vCPUs (AMD EPYC).", "r²SCAN+rVV10 elastic constants in VASP, 6 runs (101 to 103 atoms): 1,004 to 1,620 s each on 16 vCPUs (AMD EPYC, Intel Xeon).", "HSE06 levels in VASP, 4 runs (101 to 103 atoms): 239 to 365 s each on 16 vCPUs (AMD EPYC).", "r²SCAN optical spectrum in VASP, 4 runs (101 to 103 atoms): 609 to 1,154 s each on 16 vCPUs (AMD EPYC, Intel Xeon)."]}